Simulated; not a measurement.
{"formula": "KU2Se6", "space_group": "Immm", "property": "surface energy and work function", "of": {"face": "(0 1 1)", "termination": "Se, with U at 1.71 Å beneath it as cut"}, "method": {"name": "r²SCAN+rVV10 on a slab", "program": "dft", "known_error": "In our r²SCAN tests on four faces of Fe and Ni, work functions were 0.25 to 1.0 eV too low, and Fe's mean surface energy matched measurement; other magnets' are untested."}, "notes": ["The slab was started in the crystal's magnetic order, and no other was tried at the face.", "Its f electrons can settle in other orbitals than the crystal's, which isn't checked directly. In our tests that moved a metal's surface energy by about 0.1 J/m², and made an oxide's far too high.", "The surface stress is rough: in our test on one face of a metal, it went from 0.8 to 1.9 N/m with the mesh and the thickness.", "The moments are sizes, for each element's outermost atoms, however deep those lie. Each is within a sphere whose radius is about 0.4 of its atom's shortest bond, so a change in that bond at the face changes the value by that alone.", "The cut isn't flat, but goes round some atoms.", "The cut breaks 8.7 K–Se (3.34 Å), 4.4 Se–Se (2.81 Å) and 4.4 U–Se (2.96 Å) bonds per nm², for the two new faces together.", "The slab is bare and stoichiometric. A learned potential (PET-OMat) chose its cut and starting positions, from which r²SCAN+rVV10 relaxed it. A reconstruction may have been missed, and no other thickness was tried.", "The values leave out spin–orbit coupling.", "The remaining notes are on the crystal's structure and ground state.", "A partly filled 5f shell has several states in r²SCAN, and a calculation can end in one that is up to 0.1 eV per atom above the lowest, with another gap and another ranking of the magnetic orders.", "The ground state's moments on uranium are the spins alone, without the orbital moments that spin–orbit coupling brings. The real moments on uranium, and their order, may be quite different, or they may vanish.", "r²SCAN puts the filled 5f levels of uranium too high and the empty ones too low, which can close a gap, and then makes its magnetic order unreliable.", "r²SCAN+rVV10 can give a metal moments that are too large, or that the real one lacks, and can choose the wrong order."], "caution": "The crystal's structure or ground state is in some doubt; see the notes after the results.", "values": {"surface_energy_J_per_m2": 0.55, "work_function_eV": 5.57, "tensile_surface_stress_averaged_over_directions_N_per_m": 0.7, "outer_atoms_move_out_from_slab_middle_A": {"Se": -0.14}, "moment_within_spheres_of_topmost_atoms_μB": {"U": 1.61}, "their_moment_within_spheres_in_the_crystal_μB": {"U": 2.01}}, "structure": {"cell": {"a": 4.084, "b": 5.503, "c": 21.711}, "sites": [["K", "2a", 0, 0, 0], ["U", "4j", 0.5, 0, 0.3218], ["Se", "4i", 0, 0, 0.228], ["Se", "8l", 0, 0.2447, 0.3967]], "relaxed_in": "r²SCAN+rVV10", "starting_structure": "a measured one from the Crystallography Open Database", "slab": {"atoms": 18, "thickness_A": 10.7, "surface_cell": {"a": 4.08, "b": 11.38, "gamma": 79.7}}}, "ground_state": {"method": "r²SCAN+rVV10", "program": "dft", "energy_above_hull_meV_per_atom": 0, "magnetic_order": "ferromagnetic", "kind_of_order_is_decided_in_this_method": false}, "notes_on_the_results": {"notes": ["Another cut of this face gives 0.5 J/m².", "The remaining notes are on the crystal's structure and ground state.", "The magnetic order is undecided, since the lowest states are too close to rank with confidence.", "Spin–orbit coupling takes the ground state's density of states at the Fermi level from 0.12 to 0.16 per eV per atom."]}, "run_times": {"this_property": ["The learned potential PET-OMat, first guess at the structure, which DFT may not use (9 atoms): 12 s on 4 vCPUs (AMD EPYC).", "The learned potential PET-OMat, screening and relaxations of candidate slabs, 3 runs (at most 96 atoms): from 31 s (1 face) to 4.4 min (14 faces) on 16 vCPUs, summing to 6.0 min.", "r²SCAN+rVV10 relaxation in a fixed cell, 4 runs (spin-polarised, cell with vacuum): from 1.8 min (18 atoms, 36 k-points, 4 steps) to 12 min (36 atoms, 20 k-points, 13 steps) on 16 vCPUs (AMD EPYC), summing to 27 min.", "r²SCAN+rVV10 single point, 8 runs (spin-polarised): from 2.5 min (18 atoms, 64 k-points, cell with vacuum) to 7.1 min (36 atoms, 35 k-points, cell with vacuum) on 16 vCPUs (AMD EPYC), summing to 32 min.", "Together these used 17 vCPU-hours.", "These runs were for 4 cuts of its faces together."]}}